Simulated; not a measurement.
{"formula": "Hf2(AsO4)2(SO4)", "space_group": "Cc", "property": "electric field gradients and quadrupole couplings", "method": {"name": "r²SCAN", "program": "dft", "known_error": "In our tests on 74 crystals, 83 quadrupole couplings of various elements lay typically 10% from the measured ones, and within 25% four times in five, though small ones can be far off."}, "notes": ["The gradients are for atoms at rest. Vzz is the tensor's principal value of largest size. A coupling is the size of eQVzz/h, for the isotope's tabulated quadrupole moment Q (Stone, IAEA, INDC(NDS)-0833, 2021). A site's number counts its element's sites in the structure's order.", "Spin–orbit coupling is left out, which can move the gradients at and beside Hf. In our tests it moved some heavy elements' by next to nothing, and Bi's in Bi₂Se₃ by over half.", "The remaining notes are on the crystal's structure and ground state.", "The gap in r²SCAN is typically 20 to 30% too narrow, by our tests."], "caution": "Some of these results are doubtful; see the notes after them.", "values": {"sites": {"Hf1": {"Vzz_1e21_V_per_m2": 34.6, "asymmetry": 0.13, "isotope": "177Hf", "quadrupole_coupling_size_MHz": 2816, "highest_NQR_line_MHz": 603}, "Hf2": {"Vzz_1e21_V_per_m2": -25.8, "asymmetry": 0.25, "isotope": "177Hf", "quadrupole_coupling_size_MHz": 2105, "highest_NQR_line_MHz": 448}, "As1": {"Vzz_1e21_V_per_m2": -1.74, "asymmetry": 0.91, "Vzz_axis": "at 22° to its shortest bond (to O)", "isotope": "75As", "quadrupole_coupling_size_MHz": 13.1, "highest_NQR_line_MHz": 7.37}, "As2": {"Vzz_1e21_V_per_m2": -1.26, "asymmetry": 0.46, "Vzz_axis": "at 25° to its shortest bond (to O)", "isotope": "75As", "quadrupole_coupling_size_MHz": 9.45, "highest_NQR_line_MHz": 4.89}, "S": {"Vzz_1e21_V_per_m2": 1.07, "asymmetry": 0.81, "isotope": "33S", "quadrupole_coupling_size_MHz": 1.8, "highest_NQR_line_MHz": 0.996}, "O1": {"Vzz_1e21_V_per_m2": 13.0, "asymmetry": 0.05, "isotope": "17O", "quadrupole_coupling_size_MHz": 8.07, "highest_NQR_line_MHz": 2.42}, "O2": {"Vzz_1e21_V_per_m2": 13.1, "asymmetry": 0.1, "isotope": "17O", "quadrupole_coupling_size_MHz": 8.08, "highest_NQR_line_MHz": 2.42}, "O3": {"Vzz_1e21_V_per_m2": 12.4, "asymmetry": 0.04, "isotope": "17O", "quadrupole_coupling_size_MHz": 7.69, "highest_NQR_line_MHz": 2.3}, "O4": {"Vzz_1e21_V_per_m2": 14.8, "asymmetry": 0.01, "isotope": "17O", "quadrupole_coupling_size_MHz": 9.18, "highest_NQR_line_MHz": 2.75}, "O5": {"Vzz_1e21_V_per_m2": 13.0, "asymmetry": 0.08, "isotope": "17O", "quadrupole_coupling_size_MHz": 8.07, "highest_NQR_line_MHz": 2.42}, "O6": {"Vzz_1e21_V_per_m2": 12.9, "asymmetry": 0.02, "isotope": "17O", "quadrupole_coupling_size_MHz": 7.96, "highest_NQR_line_MHz": 2.39}, "O7": {"Vzz_1e21_V_per_m2": 14.6, "asymmetry": 0.04, "isotope": "17O", "quadrupole_coupling_size_MHz": 9.06, "highest_NQR_line_MHz": 2.72}, "O8": {"Vzz_1e21_V_per_m2": 14.6, "asymmetry": 0.05, "isotope": "17O", "quadrupole_coupling_size_MHz": 9.07, "highest_NQR_line_MHz": 2.72}, "O9": {"Vzz_1e21_V_per_m2": 14.9, "asymmetry": 0.02, "isotope": "17O", "quadrupole_coupling_size_MHz": 9.23, "highest_NQR_line_MHz": 2.77}, "O10": {"Vzz_1e21_V_per_m2": 12.7, "asymmetry": 0.02, "isotope": "17O", "quadrupole_coupling_size_MHz": 7.89, "highest_NQR_line_MHz": 2.37}, "O11": {"Vzz_1e21_V_per_m2": 12.9, "asymmetry": 0.15, "isotope": "17O", "quadrupole_coupling_size_MHz": 7.99, "highest_NQR_line_MHz": 2.39}, "O12": {"Vzz_1e21_V_per_m2": 12.7, "asymmetry": 0.04, "isotope": "17O", "quadrupole_coupling_size_MHz": 7.86, "highest_NQR_line_MHz": 2.36}}}, "structure": {"cell": {"a": 15.705, "b": 9.029, "c": 9.437, "beta": 124.31}, "sites": [["Hf", "4a", 0, 0.2501, 0], ["Hf", "4a", 0.2172, 0.2498, 0.6451], ["As", "4a", 0.1126, 0.037, 0.8248], ["As", "4a", 0.4696, 0.1077, 0.8232], ["S", "4a", 0.248, 0.3883, 0.3173], ["O", "4a", 0.039, 0.0668, 0.1501], ["O", "4a", 0.0359, 0.1429, 0.8518], ["O", "4a", 0.0721, 0.3274, 0.5059], ["O", "4a", 0.1608, 0.3192, 0.1597], ["O", "4a", 0.1929, 0.1435, 0.8051], ["O", "4a", 0.1862, 0.072, 0.4962], ["O", "4a", 0.2365, 0.3737, 0.4604], ["O", "4a", 0.2557, 0.4541, 0.7874], ["O", "4a", 0.3435, 0.3135, 0.3593], ["O", "4a", 0.369, 0.2072, 0.7838], ["O", "4a", 0.4558, 0.0724, 0.3436], ["O", "4a", 0.4836, 0.1273, 0.6616]], "relaxed_in": "r²SCAN", "starting_structure": "a guess, made by putting other elements into another crystal's structure, and relaxing or resizing it with learned potentials"}, "ground_state": {"method": "r²SCAN", "program": "dft", "energy_above_hull_meV_per_atom": 0, "magnetic_order": "none"}, "notes_on_the_results": {"notes": ["By Löwdin's projections, As1's p orbital along the axis of Vzz holds 0.64 electrons, and the two across it 0.64 each on average; As2's p orbital along the axis of Vzz holds 0.64 electrons, and the two across it 0.64 each on average. These counts move charge from anions to cations, so they compare only between sites with like neighbours, and to about 0.03 electron. In our tests an imbalance of under 0.2 electron followed the gradient poorly.", "Where the asymmetry is near 1, Vzz's sign and axis say little."]}, "run_times": {"this_property": ["r²SCAN single point with electric field gradients (34 atoms, 4×4×4 k-mesh): 28 s on 16 vCPUs (AMD EPYC).", "r²SCAN single point (34 atoms, 4×4×4 k-mesh): 49 s on 16 vCPUs (AMD EPYC).", "Together these used 21 vCPU-minutes."]}}